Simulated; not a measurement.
{"formula": "ZrIn3", "space_group": "I4/mmm", "property": "optical response and colour of a metal", "method": {"name": "r²SCAN", "program": "dft", "known_error": "In our tests on 21 metals, its reflectance near 633 nm missed the measured one by 4 percentage points in the median, but by 19 to 28 in copper, TiN and AuAl₂, and in an earlier test by 38 in VN."}, "notes": ["The spectrum is that of independent particles, without local fields or spin–orbit coupling. The free electrons' damping isn't calculated, but taken as 0.1 eV. The transitions between bands are smeared by 0.1 eV, and their lifetimes, which would smooth peaks and dips, are left out.", "A reflectance is a flat surface's at normal incidence, and the colour is that of its mirror reflection in daylight. They and ε are means over polarisations. The film is free-standing and has that mean ε, and the sunlight is AM1.5G. The sphere is far smaller than the wavelength, and a value for a range is a mean over photon energy.", "The lowest plasmon is taken as the first energy at which ε₁ rises through zero with an ε₂ under 2, or under 5 if that zero is sharp. The strongest peak of energy loss can lie far higher. Over 8 eV ε₁ often grazes zero, so the plasmon can be many eV wide, and another zero could have counted. Its energy hasn't been tested against measurement."], "structure": {"cell": {"a": 4.321, "c": 19.089}, "sites": [["Zr", "4e", 0, 0, 0.1191], ["In", "4c", 0, 0.5, 0], ["In", "4d", 0, 0.5, 0.25], ["In", "4e", 0, 0, 0.3764]], "relaxed_in": "r²SCAN", "starting_structure": "a calculated one from the Materials Project"}, "values": {"unscreened_plasma_energy_of_free_electrons_eV": 4.09, "least_unscreened_plasma_energy_over_polarisations_eV": 2.93, "polarisation_of_plasmon_and_onset": "across c", "lowest_plasmon_eV": 12.95, "interband_onset_eV": null, "reflectance_percent": {"450 nm": 61, "550 nm": 61, "633 nm": 60, "650 nm": 60}, "permittivity_at_633_nm": {"ε1": 5.8, "ε2": 35}, "interband_ε2": {"0.5 eV": 23, "0.75 eV": 24, "1 eV": 28, "1.25 eV": 28, "1.5 eV": 36, "2 eV": 35, "3 eV": 21, "5 eV": 9.7}, "colour_CIELAB": {"L*": 82, "a*": -1, "b*": 0, "C*": 1}, "sunlight_absorbed_by_an_opaque_piece_percent": 41, "daylight_through_a_10_nm_film_percent": 12, "width_of_hyperbolic_range_eV": 0.0, "absorption_of_a_small_sphere_in_water_um2_per_um3": {"400 to 700 nm": 9.6, "700 to 1350 nm": 3.3}, "mean_interband_ε2_from_800_to_2500_nm": 28}, "ground_state": {"method": "r²SCAN", "program": "dft", "energy_above_hull_meV_per_atom": 0, "magnetic_order": "none"}, "notes_on_the_results": {"notes": ["The free electrons' plasma energy is 4.09 eV (4.6 across c and 2.9 along c). The plasmon is given for light polarised across c, where the crystal conducts best. That polarisation's ε₁ first rises through zero at 0.78 eV, but with an ε₂ of 21 that is too damped to count as a plasmon. The lowest zero that is sharp, or has little loss, is the plasmon at 12.95 eV.", "Up to 8 eV, the mean ε₂ of the transitions between bands has a local peak of 37 at 1.6 eV. For light polarised across c, the ε₂ of the transitions between bands is already over 1 at 0.3 eV, the lowest energy that is looked at, so no onset is given. A clear window, in which it stays under 1 just above the plasmon, is looked for only where the plasmon lies under 5 eV.", "At 633 nm, depending on the polarisation, it reflects 59% across c and 63% along c, a contrast of 4 points.", "The absorption of a small sphere of it in water has no strong, clear peak between 0.5 and 5 eV, but rises to 44 μm² per μm³ by 5 eV. The sphere's plasmon needs ε₁ near −3.5 and a small ε₂.", "From 0.35 eV to 0.78 eV, ε₁ is negative for one polarisation and positive for another, and that is the widest of several such stretches. But to count as hyperbolic it has to be larger in size than ε₂ in both, and no such range is 0.05 eV wide. Within that stretch it comes nearest at 0.64 eV, where ε is −21 + 22i across c and 35 + 39i along c."]}, "run_times": {"this_property": ["r²SCAN single point with independent-particle optics (8 atoms, 400 k-points, 61 empty bands): 13 min on 4 vCPUs (AMD EPYC)."]}}